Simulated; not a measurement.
{"material": "amorphous Ti₉₁Si₉ oxide", "family": "optical oxide films and glasses", "design": {"base": "Ti", "second": "Si", "second_percent": 9, "third": null, "third_percent": 0, "fourth": null, "fourth_percent": 0}, "nominal_atomic_percent": {"O": 66.67, "Si": 3.0, "Ti": 30.33}, "method": "One cell of this glass, which learned potentials quenched from the melt and DFT then relaxed. One cell's values scatter about the glass's. Springs kept the hot anions from pairing. So fast a quench leaves more disorder than a real glass has, and the composition may really crystallise or unmix. VASP then calculated the cells in r²SCAN+rVV10 at one k-point, without spin. A cell counts as relaxed if no force is over 0.15 eV/Å. A learned potential proposes how the ions follow a strain or a field, and directions in which it slides are pinned. That can leave one cell's modulus a fifth too high. The moduli are Voigt's averages, an upper bound. Neighbours are counted within 1.32 times the cation's usual distance to its three nearest anions, and their means are over the cations. The mean bond length averages each kind of bond's median. The formation energy is from the elements' crystals and molecules, whose runs had their own cutoff and k-meshes, with no correction. The electrons' responses are plain r²SCAN's. The spectrum is of independent electrons on a finer mesh, with the empty bands raised by HSE06's shift. Tauc's line is fitted where α is 30,000 to 200,000 per cm, and no gap is given where it ends well below the cells' lowest transitions. The index is at 633 nm, from ε∞ in a finite field, with that spectrum's dispersion.", "check_against_measurements": {"summary": "Against measurements on dense films and bulk glasses of oxides and oxynitrides, this method's mean error, and its root-mean-square error in a change, were: density 1% low and 5% (45 cases); Young's modulus 18% low and 21% (29 cases); index 1% high and 3% (34 cases); dielectric constant κ 3% low and 37% (76 cases); Tauc gap 13% low and 23% (31 cases, and 1 with no value). Over amorphous materials of all sorts, they were 1% high and 2% for 50 bond lengths, and 1% high and 13% for 53 coordination numbers. No formation energy or thermal conductivity was compared.", "properties": {"density": {"bar": "met", "least_change_taken_as_resolved": "12%"}, "Young's modulus": {"bar": "missed, with an error in a change of 21% (23% among films), against a bar of 11% and 64% for predicting no change", "least_change_taken_as_resolved": "26%"}, "refractive index": {"bar": "missed, with an error in a change of 4.1% among films, against a bar of 3.5% and 19% for predicting no change", "least_change_taken_as_resolved": "7%"}, "dielectric constant κ": {"bar": "missed, with an error in a change of 37% (45% among films), against a bar of 15% and 90% for predicting no change", "least_change_taken_as_resolved": "57%"}, "Tauc gap": {"bar": "missed, with an error in a change of 23%, against a bar of 9% and 39% for predicting no change", "least_change_taken_as_resolved": "26%"}, "mean bond length": {"bar": "missed, with an error in a change of 2.7% among films, against a bar of 2% and 22% for predicting no change", "least_change_taken_as_resolved": "4%"}, "mean coordination number": {"bar": "missed, with an error in a change of 13% (15% among films), against a bar of 10% and 69% for predicting no change", "least_change_taken_as_resolved": "17%"}}}, "atoms_in_the_cell": {"O": 66, "Si": 3, "Ti": 30}, "density_g_per_cm3": 3.739, "youngs_modulus_gpa": 122.328, "mean_coordination": 5.636, "mean_bond_length_angstrom": 1.925, "formation_energy_ev_per_atom": -3.248, "static_dielectric_constant": 29.048, "refractive_index": 2.335, "tauc_gap_ev": 3.97, "bulk_modulus_gpa": 104.337, "shear_modulus_gpa": 46.884, "electronic_dielectric_constant": 5.128, "hse06_gap_between_levels_at_gamma_ev": 3.992, "failures": [], "structure_from_the_learned_potential": {"cubic_cell_side_angstrom": 10.452, "positions_angstrom": {"O": [[5.362, 4.357, 8.244], [1.578, 7.089, 3.996], [10.005, 3.229, 1.646], [7.203, 10.316, 7.761], [4.709, 6.818, 9.197], [5.613, 10.168, 5.937], [5.844, 2.03, 4.946], [0.027, 3.373, 6.328], [7.294, 9.922, 0.057], [7.958, 10.14, 2.894], [3.238, 3.97, 9.967], [5.225, 1.559, 7.928], [7.497, 7.979, 8.45], [0.128, 9.493, 4.529], [6.877, 5.98, 3.53], [3.679, 1.407, 10.157], [6.955, 1.961, 2.716], [9.691, 10.382, 7.983], [4.375, 7.255, 4.08], [1.903, 4.885, 2.117], [2.504, 10.155, 1.866], [3.341, 1.103, 3.573], [8.485, 3.784, 10.092], [6.876, 6.088, 0.314], [4.478, 3.0, 2.414], [9.146, 8.515, 6.21], [5.277, 0.367, 1.153], [9.673, 5.713, 1.075], [0.265, 9.78, 2.078], [2.588, 4.159, 7.196], [9.74, 9.051, 10.317], [1.265, 8.725, 8.724], [8.925, 1.188, 0.849], [5.602, 9.712, 3.417], [7.641, 2.635, 7.506], [6.464, 2.322, 10.146], [5.096, 4.394, 4.518], [2.394, 6.599, 8.504], [1.27, 7.459, 6.37], [4.127, 8.408, 6.747], [1.739, 2.068, 8.175], [2.188, 2.497, 1.431], [3.066, 8.917, 10.384], [5.115, 9.427, 8.848], [3.41, 1.726, 5.985], [4.004, 6.051, 6.247], [9.334, 6.134, 5.708], [10.002, 6.728, 8.281], [2.715, 9.412, 4.869], [2.898, 10.193, 7.778], [5.228, 8.016, 1.077], [9.631, 7.069, 3.25], [1.274, 7.503, 1.158], [7.849, 5.207, 7.823], [7.804, 8.04, 1.72], [2.311, 3.44, 4.523], [6.583, 7.22, 6.209], [0.816, 0.772, 6.309], [0.014, 4.568, 3.762], [0.65, 3.917, 9.879], [4.499, 5.619, 1.169], [1.139, 0.623, 10.042], [7.479, 4.197, 1.984], [0.696, 1.539, 3.594], [8.104, 0.694, 5.408], [7.9, 3.683, 4.804]], "Si": [[1.006, 7.278, 7.972], [9.86, 4.249, 0.367], [5.357, 6.638, 0.237]], "Ti": [[1.95, 2.591, 9.912], [7.722, 2.523, 1.041], [6.566, 1.39, 6.753], [3.798, 5.255, 7.95], [7.92, 6.262, 1.891], [9.496, 4.375, 5.243], [3.697, 10.321, 6.136], [9.02, 9.935, 1.411], [6.034, 8.794, 7.274], [0.937, 3.19, 2.85], [1.288, 9.258, 0.47], [10.302, 7.65, 4.86], [0.751, 6.391, 2.396], [1.536, 10.399, 3.496], [1.102, 0.266, 8.206], [3.45, 4.214, 1.322], [1.754, 2.782, 6.388], [6.626, 3.698, 3.569], [8.35, 9.468, 9.104], [6.763, 0.524, 4.013], [7.046, 3.809, 8.707], [3.701, 1.134, 1.719], [3.032, 7.475, 5.281], [3.426, 8.415, 8.789], [9.626, 10.315, 6.018], [5.283, 0.798, 9.627], [6.268, 9.258, 1.77], [5.59, 6.218, 4.877], [8.405, 6.768, 7.267], [3.959, 2.702, 4.402]]}}, "structure_relaxed_by_dft": {"cubic_cell_side_angstrom": 10.459, "positions_angstrom": {"O": [[5.367, 4.365, 8.241], [1.567, 7.073, 3.999], [9.993, 3.208, 1.613], [7.217, 10.315, 7.732], [4.702, 6.813, 9.222], [5.595, 10.192, 5.95], [5.829, 2.039, 4.945], [0.034, 3.373, 6.328], [7.2, 9.956, 10.446], [7.924, 10.157, 2.874], [3.278, 3.98, 9.991], [5.261, 1.564, 7.988], [7.496, 7.988, 8.447], [0.111, 9.491, 4.532], [6.87, 6.071, 3.509], [3.725, 1.404, 10.181], [7.0, 1.989, 2.731], [9.709, 10.373, 7.972], [4.369, 7.268, 4.073], [1.889, 4.871, 2.122], [2.502, 10.17, 1.882], [3.313, 1.122, 3.579], [8.51, 3.788, 10.076], [6.883, 6.089, 0.336], [4.484, 2.991, 2.415], [9.124, 8.514, 6.194], [5.29, 0.386, 1.197], [9.701, 5.71, 1.071], [0.263, 9.775, 2.091], [2.615, 4.132, 7.224], [9.726, 9.074, 10.307], [1.271, 8.728, 8.743], [8.904, 1.128, 0.855], [5.591, 9.732, 3.434], [7.66, 2.63, 7.501], [6.504, 2.336, 10.183], [5.101, 4.417, 4.487], [2.391, 6.603, 8.508], [1.251, 7.478, 6.376], [4.124, 8.412, 6.739], [1.718, 2.06, 8.181], [2.188, 2.496, 1.421], [3.095, 8.953, 10.391], [5.121, 9.426, 8.824], [3.425, 1.73, 6.005], [3.972, 6.053, 6.232], [9.338, 6.13, 5.712], [9.997, 6.733, 8.29], [2.708, 9.412, 4.861], [2.904, 10.203, 7.796], [5.243, 8.032, 1.082], [9.631, 7.072, 3.241], [1.285, 7.525, 1.16], [7.833, 5.202, 7.831], [7.844, 8.083, 1.667], [2.3, 3.429, 4.532], [6.572, 7.223, 6.209], [0.846, 0.748, 6.291], [10.434, 4.541, 3.76], [0.693, 3.909, 9.882], [4.506, 5.633, 1.203], [1.175, 0.603, 10.049], [7.529, 4.23, 2.011], [0.671, 1.545, 3.588], [8.101, 0.697, 5.404], [7.861, 3.722, 4.832]], "Si": [[0.999, 7.283, 7.984], [9.89, 4.253, 0.339], [5.364, 6.646, 0.254]], "Ti": [[2.011, 2.587, 9.911], [7.795, 2.531, 1.056], [6.537, 1.407, 6.76], [3.802, 5.254, 7.964], [7.946, 6.28, 1.902], [9.48, 4.368, 5.259], [3.676, 10.312, 6.14], [9.036, 9.875, 1.428], [6.04, 8.799, 7.257], [0.917, 3.194, 2.849], [1.313, 9.294, 0.469], [10.301, 7.647, 4.867], [0.757, 6.401, 2.384], [1.53, 10.411, 3.514], [1.106, 0.263, 8.195], [3.465, 4.224, 1.347], [1.755, 2.773, 6.394], [6.626, 3.708, 3.548], [8.335, 9.487, 9.097], [6.765, 0.535, 4.025], [7.045, 3.775, 8.718], [3.693, 1.145, 1.711], [3.026, 7.461, 5.279], [3.424, 8.418, 8.795], [9.617, 10.307, 6.019], [5.373, 0.753, 9.69], [6.274, 9.273, 1.792], [5.588, 6.23, 4.864], [8.398, 6.754, 7.278], [3.957, 2.69, 4.417]]}}, "run_times": ["melt and quench on the learned potential PET-MAD-S 1.6 (with VASP's single points, to correct its pressure), 6 runs (99 atoms): 3,518 to 5,826 s each on 4 vCPUs (AMD EPYC, Intel Xeon).", "r²SCAN+rVV10 relaxation in VASP, 6 runs (99 atoms): 695 to 7,401 s each on 16 vCPUs (AMD EPYC, Intel Xeon).", "r²SCAN response to a field in VASP, 4 runs (99 atoms): 951 to 2,224 s each on 16 vCPUs (AMD EPYC, Intel Xeon).", "r²SCAN+rVV10 force constants in VASP, 4 runs (99 atoms): 1,464 to 2,707 s each on 16 vCPUs (AMD EPYC, Intel Xeon).", "r²SCAN+rVV10 elastic constants in VASP, 5 runs (99 atoms): 1,475 to 3,162 s each on 16 vCPUs (AMD EPYC, Intel Xeon).", "HSE06 levels in VASP, 4 runs (99 atoms): 191 to 323 s each on 16 vCPUs (AMD EPYC).", "r²SCAN optical spectrum in VASP, 4 runs (99 atoms): 635 to 1,106 s each on 16 vCPUs (AMD EPYC, Intel Xeon).", "r²SCAN+rVV10 elastic constants in VASP, with no result: 1,509 s on 16 vCPUs (AMD EPYC)."]}